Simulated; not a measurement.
{"formula": "La3Zn7Ga4", "space_group": "C2/m", "property": "Bader charges", "method": {"name": "r²SCAN, with Bader's analysis of the density", "program": "our DFT code", "known_error": "In our tests on over 100 crystals, our DFT code's and VASP's mean charges of an element differed by 0.01 e in the median, and by about 0.3 e at most, in perchlorates, where our DFT code's match a calculation with all the electrons."}, "notes": ["Sites are numbered by element in the order of the structure's list, and are given only where an element's atoms differ by 0.05 e or more.", "A Bader charge is not an oxidation state: in a salt it's usually smaller, and in an alloy it also counts how the atoms share the space.", "Our own script averages the atoms' charges, and gives any maximum of the density on a bond between two like atoms of a non-metal or metalloid to those atoms.", "Electrons between the atoms, as in an electride, count as an atom's unless the density has a maximum there."], "structure": {"cell": {"a": 16.203, "b": 4.426, "c": 9.37, "beta": 125.18}, "sites": [["La", "2a", 0, 0, 0], ["La", "4i", 0.3009, 0, 0.299], ["Zn", "2c", 0, 0, 0.5], ["Zn", "4i", 0.1466, 0, 0.8727], ["Zn", "4i", 0.3429, 0, 0.7026], ["Zn", "4i", 0.4998, 0, 0.3019], ["Ga", "4i", 0.143, 0, 0.4225], ["Ga", "4i", 0.3455, 0, 0.978]], "relaxed_in": "r²SCAN", "starting_structure": "a calculated one from the Alexandria database"}, "values": {"mean_charges_e": {"La": 1.4, "Zn": -0.27, "Ga": -0.58}, "charges_of_unlike_sites_e": {"Zn1": -0.22, "Zn2": -0.32, "Zn3": -0.35, "Zn4": -0.16, "Ga1": -0.53, "Ga2": -0.63}, "mean_basin_volumes_Å3": {"La": 22.2, "Zn": 18.0, "Ga": 20.6}}, "ground_state": {"method": "r²SCAN", "program": "our DFT code", "energy_above_hull_meV_per_atom": 69, "magnetic_order": "none"}, "run_times": {"this_property": ["Our DFT code, r²SCAN single point with Bader charges (14 atoms, 324 k-points): 43 s on 16 vCPUs (AMD EPYC)."]}}